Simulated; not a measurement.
{"formula": "Fe2Pd3Au3", "space_group": "Pmmm", "property": "Mössbauer parameters", "of": {"nucleus": "197Au"}, "method": {"name": "r²SCAN", "program": "dft", "known_error": "Those of linear gold(I) were 11 to 38% too small, and those of square-planar gold(III) up to 1.9 mm/s off, most of all where the measured one is near zero. These runs use the DFT code's usual PAW data, as the ground state did."}, "notes": ["The hyperfine field rests on the calculated magnetic order, leaves out its orbital and dipolar parts, which can be as large, and isn't given as a value. It has hardly been tested at this nucleus, and may be several times off.", "Spin–orbit coupling is left out, which can move the gradients at and beside Au. In our tests it moved some heavy elements' by next to nothing, and Bi's in Bi₂Se₃ by over half.", "The gradients are those of the magnetic state, whose order, uneven filling of the orbitals or slight distortion can give a site a gradient or an asymmetry that the structure's symmetry forbids.", "The remaining notes are on the crystal's structure and ground state.", "r²SCAN puts the magnetic metals Cr, Fe and Co too low in energy beside many of their compounds, so one that has been made can seem unstable, most of all where that element is among its competing phases.", "r²SCAN can give a metal moments that are too large, or that the real one lacks, and can choose the wrong order."], "values": {"sites": {"Au1": {"isomer_shift_mm_per_s": null, "quadrupole_splitting_mm_per_s": -0.8, "Vzz_1e21_V_per_m2": -7.19, "asymmetry": 0.54, "Vzz_axis": "along b", "contact_hyperfine_field_T": null}, "Au2": {"isomer_shift_mm_per_s": null, "quadrupole_splitting_mm_per_s": -1.05, "Vzz_1e21_V_per_m2": -9.73, "asymmetry": 0.27, "Vzz_axis": "along c", "contact_hyperfine_field_T": null}}}, "structure": {"cell": {"a": 3.992, "b": 3.993, "c": 7.72}, "sites": [["Fe", "2q", 0, 0, 0.2405], ["Pd", "1b", 0.5, 0, 0], ["Pd", "1e", 0, 0.5, 0], ["Pd", "1g", 0, 0.5, 0.5], ["Au", "1d", 0.5, 0, 0.5], ["Au", "2t", 0.5, 0.5, 0.2463]], "relaxed_in": "r²SCAN", "starting_structure": "a calculated one from the Materials Project"}, "ground_state": {"method": "r²SCAN", "program": "dft", "energy_above_hull_meV_per_atom": 34, "magnetic_order": "antiferromagnetic"}, "notes_on_the_results": {"notes": ["The parameters are for atoms at rest. Velocities are for the γ ray of 77.3 keV. The splitting has the sign of eQVzz, for the ground level's tabulated quadrupole moment Q of +547 mb (Stone, IAEA, INDC(NDS)-0833, 2021). A site's number counts its element's sites in the structure's order.", "At Au1 the isomer shift comes out as +1.20 mm/s.", "At Au1 the calculation gives a contact hyperfine field of size 44.8 T.", "At Au2 the isomer shift comes out as +1.83 mm/s.", "At Au2 the calculation gives a contact hyperfine field of zero.", "By Löwdin's projections in the DFT code, Au1's d orbitals hold 9.71 electrons, and dxy + dx²−y² − (dxz + dyz)/2 − dz² is 0.00, with z along the axis of Vzz; Au2's d orbitals hold 9.70 electrons, and dxy + dx²−y² − (dxz + dyz)/2 − dz² is −0.01, with z along the axis of Vzz. These counts move charge from anions to cations, so they compare only between sites with like neighbours, and to about 0.03 electron. A positive imbalance makes Vzz more positive, but uneven p orbitals, which aren't counted, often outweigh it.", "The isomer shift is against a source in Pt, from the density at the nucleus by a straight line that is fitted to the measured shifts of 12 sites. It misses those by nearly a fifth of their range, so the shift isn't given as a value."]}, "run_times": {"this_property": ["r²SCAN single point with electric field gradients (16 atoms, 784 k-points, spin-polarised): 4.3 min on 16 vCPUs (Intel Xeon).", "r²SCAN single point with electric field gradients on a coarser k-mesh as a check (16 atoms, 360 k-points, spin-polarised): 55 s on 16 vCPUs (Intel Xeon).", "r²SCAN single point (16 atoms, 360 k-points, spin-polarised): 47 s on 16 vCPUs (AMD EPYC).", "Together these used 95 vCPU-minutes."]}}